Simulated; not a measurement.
{"formula": "FeRuSb6", "space_group": "C2/m", "property": "altermagnetism and spin splitting", "method": {"name": "r²SCAN+rVV10", "program": "dft", "known_error": "Its classing of a given order agreed with a second analysis for all 137 antiferromagnets in our tests, so it is as sure as the calculated order and structure."}, "notes": ["In the calculated order, spins are opposed in all of the Fe–Fe pairs at 4.63 Å and in none at 6.56 Å. The real crystal's pattern can be another.", "The values leave out spin–orbit coupling.", "The remaining notes are on the crystal's structure and ground state.", "r²SCAN puts the magnetic metals Cr, Fe and Co too low in energy beside many of their compounds, so one that has been made can seem unstable, most of all where that element is among its competing phases.", "r²SCAN+rVV10 can give a metal moments that are too large, or that the real one lacks, and can choose the wrong order."], "caution": "Some of these results are doubtful; see the notes after them.", "structure": {"cell": {"a": 13.129, "b": 9.268, "c": 9.286, "beta": 135.12}, "sites": [["Fe", "4e", 0.25, 0.25, 0], ["Ru", "4f", 0.25, 0.25, 0.5], ["Sb", "4i", 0.1661, 0, 0.3203], ["Sb", "4i", 0.1588, 0, 0.0036], ["Sb", "8j", -0.0004, 0.3448, 0.8382], ["Sb", "8j", 0.1558, 0.1612, 0.6546]], "relaxed_in": "r²SCAN+rVV10", "starting_structure": "a calculated one from the Alexandria database"}, "values": {"is_altermagnet": false, "largest_spin_moment_within_a_sphere_μB": 2.25, "best_other_order_less_best_altermagnet_meV_per_magnetic_atom": -3.4}, "ground_state": {"method": "r²SCAN+rVV10", "program": "dft", "energy_above_hull_meV_per_atom": 38, "magnetic_order": "antiferromagnetic"}, "notes_on_the_results": {"notes": ["It isn't an altermagnet, since a translation takes one spin's atoms to the other's, which makes the two spins' bands the same at every k-point. Of the orders that were searched, the best altermagnet lies within 4 meV per Fe of it, which is too close to rank. That compares the best order of each sort on the structure and k-points of the search's rougher runs, and so leaves out what each gains by relaxing.", "The remaining notes are on the crystal's structure and ground state.", "The ground state's bands, in r²SCAN+rVV10, touch or overlap only slightly, and that functional can close a real gap."]}}